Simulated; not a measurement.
{"formula": "CaLaAgGa", "space_group": "F-43m", "property": "Bader charges", "method": {"name": "r²SCAN, with Bader's analysis of the density", "program": "our DFT code", "known_error": "In our tests on over 100 crystals, our DFT code's and VASP's mean charges of an element differed by 0.01 e in the median, and by about 0.3 e at most, in perchlorates, where our DFT code's match a calculation with all the electrons."}, "notes": ["A Bader charge is not an oxidation state: in a salt it's usually smaller, and in an alloy it also counts how the atoms share the space.", "Our own script averages the atoms' charges, and gives any maximum of the density on a bond between two like atoms of a non-metal or metalloid to those atoms.", "Electrons between the atoms, as in an electride, count as an atom's unless the density has a maximum there."], "structure": {"cell": {"a": 7.475}, "sites": [["Ca", "4a", 0, 0, 0], ["La", "4b", 0.5, 0.5, 0.5], ["Ag", "4c", 0.25, 0.25, 0.25], ["Ga", "4d", 0.75, 0.75, 0.75]], "relaxed_in": "r²SCAN", "starting_structure": "a calculated one from the Alexandria database"}, "values": {"mean_charges_e": {"Ca": 1.34, "La": 1.3, "Ag": -1.18, "Ga": -1.46}, "mean_basin_volumes_Å3": {"Ca": 14.9, "La": 25.0, "Ag": 31.2, "Ga": 33.3}}, "ground_state": {"method": "r²SCAN", "program": "our DFT code", "energy_above_hull_meV_per_atom": 35, "magnetic_order": "none"}, "run_times": {"this_property": ["Our DFT code, r²SCAN single point with Bader charges (4 atoms, 13×13×13 k-mesh): 16 s on 4 vCPUs (AMD EPYC)."]}}